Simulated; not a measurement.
{"formula": "BiNiF5", "space_group": "C2/c", "property": "infrared spectrum", "method": {"name": "r²SCAN+U (U = 2.4 eV on Ni), from the harmonic vibrations at Γ and the Born charges, with those charges from Berry phases, and with the electronic permittivity in HSE06", "program": "dft", "known_error": "In our tests of r²SCAN on 200 measured infrared and Raman lines of 41 crystals, half of the frequencies were within 1.6% and nine in ten within 7%, soft ones worst, but no intensity was compared with a measurement; none of those tests was on a magnet."}, "notes": ["In our tests HSE06's electronic permittivity was 5% below the measured one in MnO, and 7 to 25% below PBEsol+U's in four oxides.", "By symmetry, the optical modes are 8Ag + 10Bg, seen in Raman spectra alone; and 10Au + 11Bu, seen in infrared spectra alone.", "Only a few kinds of bond are examined in naming a mode's motion, so it may also stretch others.", "The lines are at their harmonic, transverse frequencies. Stability away from Γ wasn't calculated. Intensities are areas, averaged over directions and for a mole of the formula as it's written. A relative one has the largest as 100, and is null where symmetry forbids the line. Brackets give the direction of the field that is absorbed. Only the main shares of the kinetic energy are given.", "The values leave out spin–orbit coupling.", "The remaining notes are on the crystal's structure and ground state.", "In our tests on five chlorides and bromides, the gap in r²SCAN with a U was up to 1.5 eV too narrow. We have tested no fluoride, whose gap may be several eV too narrow.", "With spin–orbit coupling a gap in r²SCAN+U is usually too narrow, so it needn't be nearer the real one than the gap without.", "r²SCAN+U can choose the wrong magnetic order, or give one to a crystal that really has none."], "caution": "Some of these results are doubtful; see the notes after them.", "values": {"infrared_active_lines": 21, "strongest_line_cm-1": 412, "its_intensity_km_per_mol": 895, "total_intensity_km_per_mol": 2444, "highest_polar_longitudinal_frequency_cm-1": 582, "lines": [{"frequency_cm-1": 5, "symmetry": "Bg", "relative_intensity": null, "raman_active": true, "kinetic_energy": "F 97%"}, {"frequency_cm-1": 28, "symmetry": "Bg", "relative_intensity": null, "raman_active": true, "kinetic_energy": "F 99%"}, {"frequency_cm-1": 49, "symmetry": "Ag", "relative_intensity": null, "raman_active": true, "kinetic_energy": "F 91%"}, {"frequency_cm-1": 80, "symmetry": "Bu (⊥ b)", "relative_intensity": 12, "raman_active": false, "kinetic_energy": "F 42%, Bi 37%, Ni 21%"}, {"frequency_cm-1": 91, "symmetry": "Ag", "relative_intensity": null, "raman_active": true, "kinetic_energy": "Bi 85%"}, {"frequency_cm-1": 105, "symmetry": "Au (∥ b)", "relative_intensity": 2, "raman_active": false, "kinetic_energy": "F 89%"}, {"frequency_cm-1": 106, "symmetry": "Bu (⊥ b)", "relative_intensity": 0, "raman_active": false, "kinetic_energy": "F 88%"}, {"frequency_cm-1": 113, "symmetry": "Bg", "relative_intensity": null, "raman_active": true, "kinetic_energy": "Bi 94%"}, {"frequency_cm-1": 119, "symmetry": "Bu (⊥ b)", "relative_intensity": 14, "raman_active": false, "kinetic_energy": "F 86%"}, {"frequency_cm-1": 127, "symmetry": "Ag", "relative_intensity": null, "raman_active": true, "kinetic_energy": "F 97%"}, {"frequency_cm-1": 128, "symmetry": "Au (∥ b)", "relative_intensity": 5, "raman_active": false, "kinetic_energy": "F 91%"}, {"frequency_cm-1": 151, "symmetry": "Bg", "relative_intensity": null, "raman_active": true, "kinetic_energy": "Bi 91%"}, {"frequency_cm-1": 170, "symmetry": "Bu (⊥ b)", "relative_intensity": 4, "raman_active": false, "kinetic_energy": "F 81%"}, {"frequency_cm-1": 179, "symmetry": "Au (∥ b)", "relative_intensity": 0, "raman_active": false, "kinetic_energy": "F 84%, Ni 15%"}, {"frequency_cm-1": 180, "symmetry": "Bu (⊥ b)", "relative_intensity": 9, "raman_active": false, "kinetic_energy": "F 76%, Bi 17%"}, {"frequency_cm-1": 182, "symmetry": "Ag", "relative_intensity": null, "raman_active": true, "kinetic_energy": "F 99%"}, {"frequency_cm-1": 194, "symmetry": "Bu (⊥ b)", "relative_intensity": 27, "raman_active": false, "kinetic_energy": "F 66%, Ni 34%"}, {"frequency_cm-1": 202, "symmetry": "Bg", "relative_intensity": null, "raman_active": true, "kinetic_energy": "F 95%"}, {"frequency_cm-1": 206, "symmetry": "Au (∥ b)", "relative_intensity": 6, "raman_active": false, "kinetic_energy": "Ni 53%, F 28%, Bi 19%"}, {"frequency_cm-1": 212, "symmetry": "Ag", "relative_intensity": null, "raman_active": true, "kinetic_energy": "F 100%"}, {"frequency_cm-1": 217, "symmetry": "Bg", "relative_intensity": null, "raman_active": true, "kinetic_energy": "F 100%"}, {"frequency_cm-1": 223, "symmetry": "Bu (⊥ b)", "relative_intensity": 8, "raman_active": false, "kinetic_energy": "Ni 70%, F 30%"}, {"frequency_cm-1": 233, "symmetry": "Bg", "relative_intensity": null, "raman_active": true, "kinetic_energy": "F 99%"}, {"frequency_cm-1": 244, "symmetry": "Au (∥ b)", "relative_intensity": 2, "raman_active": false, "kinetic_energy": "Ni 70%, F 29%"}, {"frequency_cm-1": 252, "symmetry": "Au (∥ b)", "relative_intensity": 4, "raman_active": false, "kinetic_energy": "F 55%, Ni 38%"}, {"frequency_cm-1": 262, "symmetry": "Bu (⊥ b)", "relative_intensity": 0, "raman_active": false, "kinetic_energy": "Ni 56%, F 33%"}, {"frequency_cm-1": 267, "symmetry": "Ag", "relative_intensity": null, "raman_active": true, "kinetic_energy": "F 98%"}, {"frequency_cm-1": 277, "symmetry": "Au (∥ b)", "relative_intensity": 29, "raman_active": false, "kinetic_energy": "F 71%, Ni 29%"}, {"frequency_cm-1": 304, "symmetry": "Au (∥ b)", "relative_intensity": 22, "raman_active": false, "kinetic_energy": "Ni 55%, F 44%", "motion": "stretches Ni–F"}, {"frequency_cm-1": 341, "symmetry": "Bg", "relative_intensity": null, "raman_active": true, "kinetic_energy": "F 100%", "motion": "stretches Ni–F"}, {"frequency_cm-1": 343, "symmetry": "Bu (⊥ b)", "relative_intensity": 12, "raman_active": false, "kinetic_energy": "F 82%, Ni 18%", "motion": "stretches Ni–F"}, {"frequency_cm-1": 362, "symmetry": "Bg", "relative_intensity": null, "raman_active": true, "kinetic_energy": "F 97%", "motion": "stretches Ni–F"}, {"frequency_cm-1": 378, "symmetry": "Ag", "relative_intensity": null, "raman_active": true, "kinetic_energy": "F 100%", "motion": "stretches Ni–F"}, {"frequency_cm-1": 404, "symmetry": "Au (∥ b)", "relative_intensity": 6, "raman_active": false, "kinetic_energy": "F 93%", "motion": "stretches Ni–F"}, {"frequency_cm-1": 412, "symmetry": "Bu (⊥ b)", "relative_intensity": 100, "raman_active": false, "kinetic_energy": "F 79%, Ni 20%", "motion": "stretches Ni–F"}, {"frequency_cm-1": 437, "symmetry": "Bu (⊥ b)", "relative_intensity": 10, "raman_active": false, "kinetic_energy": "F 85%, Ni 15%", "motion": "stretches Ni–F"}, {"frequency_cm-1": 511, "symmetry": "Bg", "relative_intensity": null, "raman_active": true, "kinetic_energy": "F 98%", "motion": "stretches Ni–F"}, {"frequency_cm-1": 529, "symmetry": "Ag", "relative_intensity": null, "raman_active": true, "kinetic_energy": "F 100%", "motion": "stretches Ni–F"}, {"frequency_cm-1": 530, "symmetry": "Au (∥ b)", "relative_intensity": 1, "raman_active": false, "kinetic_energy": "F 90%", "motion": "stretches Ni–F"}]}, "structure": {"cell": {"a": 9.163, "b": 6.643, "c": 7.724, "beta": 114.98}, "sites": [["Bi", "4e", 0, 0.445, 0.25], ["Ni", "4a", 0, 0, 0], ["F", "4e", 0, 0.0877, 0.25], ["F", "8f", 0.0054, 0.3037, 0.9617], ["F", "8f", 0.236, 0.0125, 0.6205]], "relaxed_in": "r²SCAN+U (U = 2.4 eV on Ni)", "starting_structure": "a calculated one from the Alexandria database"}, "ground_state": {"method": "r²SCAN+U", "program": "dft", "energy_above_hull_meV_per_atom": 68, "magnetic_order": "antiferromagnetic"}, "notes_on_the_results": {"notes": ["The Born charges, as means over directions and each element's atoms, are 4.24 for Bi, 2.40 for Ni and −1.33 for F. A line's dipole needn't follow from the mean Born charges, since their principal values run from 1.85 to 2.75 for Ni and from −2.73 to −0.48 for F.", "The lowest vibration at Γ, at 5 cm⁻¹, is too near zero to tell whether the crystal would distort."]}, "run_times": {"this_property": ["r²SCAN+U finite-difference Γ-point phonons with their ground state (14 atoms, 48 k-points, spin-polarised): 5.0 min on 16 vCPUs (AMD EPYC).", "r²SCAN+U single point with Berry-phase polarisation, 22 runs (14 atoms, 48 k-points, spin-polarised): 29 to 45 s each on 4 vCPUs (AMD EPYC), summing to 14 min.", "HSE06 single point (14 atoms, 12 k-points, spin-polarised): 20 s on 16 vCPUs (AMD EPYC).", "HSE06 DFPT permittivity and Born charges with their ground state (14 atoms, 12 k-points, further k-points of its own for the field's response, spin-polarised): 7.5 min on 16 vCPUs (AMD EPYC).", "Together these used 4.4 vCPU-hours."]}}